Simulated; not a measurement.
{"formula": "Sr2PtAmO6", "space_group": "P2_1/c", "property": "Bader charges", "method": {"name": "r²SCAN, with Bader's analysis of the density", "program": "our DFT code", "known_error": "In our tests on over 100 crystals, our DFT code's and VASP's mean charges of an element differed by 0.01 e in the median, and by about 0.3 e at most, in perchlorates, where our DFT code's match a calculation with all the electrons."}, "notes": ["A Bader charge is not an oxidation state: in a salt it's usually smaller, and in an alloy it also counts how the atoms share the space.", "Our own script averages the atoms' charges, and gives any maximum of the density on a bond between two like atoms of a non-metal or metalloid to those atoms.", "The values leave out spin–orbit coupling.", "The remaining notes are on the crystal's structure and ground state.", "Nearly all the compounds of Am from which the hull is built are copies of like elements' compounds, so a missing competing phase is likelier than usual.", "A partly filled 5f shell has several states in r²SCAN, and a calculation can end in one that is up to 0.1 eV per atom above the lowest, with another gap and another ranking of the magnetic orders. In our tests against measurement, r²SCAN bound trivalent americium too weakly, by about 0.8 eV for each Am atom, and tetravalent by 0.4. So it can make americium divalent where it really isn't.", "The ground state's moments on americium are the spins alone, without the orbital moments that spin–orbit coupling brings. In trivalent americium, the usual kind, the orbital moment cancels the spin, so americium may really have no moment.", "r²SCAN puts the filled 5f levels of americium too high and the empty ones too low, so the real gap may be much wider than r²SCAN's, as it was by 1.5 to 2 eV in our tests of three dioxides.", "r²SCAN can choose the wrong magnetic order, or give one to a crystal that really has none."], "values": {"mean_charges_e": {"Sr": 1.62, "Pt": 1.62, "Am": 2.26, "O": -1.19}, "mean_basin_volumes_Å3": {"Sr": 16.4, "Pt": 12.4, "Am": 15.2, "O": 13.2}}, "structure": {"cell": {"a": 5.827, "b": 5.88, "c": 9.933, "beta": 124.95}, "sites": [["Sr", "4e", 0.2373, 0.038, 0.7476], ["Pt", "2a", 0, 0, 0], ["Am", "2d", 0.5, 0, 0.5], ["O", "4e", 0.1596, 0.2229, 0.4582], ["O", "4e", 0.2311, 0.7052, 0.459], ["O", "4e", 0.3208, 0.0215, 0.2394]], "relaxed_in": "r²SCAN", "starting_structure": "a guess, made by putting other elements into another crystal's structure, with its cell estimated from like compounds, by learned potentials and a fit to DFT's volumes"}, "ground_state": {"method": "r²SCAN", "program": "our DFT code", "energy_above_hull_meV_per_atom": 0, "magnetic_order": "ferromagnetic"}, "run_times": {"this_property": ["Our DFT code, r²SCAN single point with Bader charges (20 atoms, 150 k-points, spin-polarised): 32 s on 16 vCPUs (AMD EPYC)."]}}